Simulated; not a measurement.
{"formula": "TiTaO4", "space_group": "I4_1md", "property": "effective masses", "method": {"name": "r²SCAN+U without spin–orbit coupling or phonons, as the bare bands' conductivity masses, averaged over each edge's carriers at 300 K", "program": "The DFT code and BoltzTraP2 26.3.1"}, "notes": ["A carrier's mass is the harmonic mean over directions.", "The distance to the next band is the least at one k-point, among the states within 0.1 eV of the edge.", "The masses are averaged over magnetic domains.", "Spin–orbit coupling on its heavy atoms can change the masses markedly.", "The moments are held in their order, which a real crystal may have lost at 300 K. Another order, even of nearly the same energy, can halve or double a heavy mass.", "Values are capped at 50 mₑ. A heavier mass is only rough, and the interpolation's noise can make it far too light.", "These masses can depend strongly on the U, and with the same U two codes differed by a quarter in one of our tests. Real carriers in such a crystal may hop as small polarons, which are left out.", "The remaining notes are on the crystal's structure and ground state.", "r²SCAN+U can choose the wrong magnetic order, or give one to a crystal that really has none.", "A U can give moments to a compound with one d electron that really has none, as it does the metal SrVO₃, and VO₂, whose ions really pair."], "caution": "Some of these results are doubtful; see the notes after them.", "structure": {"cell": {"a": 6.655, "c": 6.192}, "sites": [["Ti", "4a", 0, 0, 0], ["Ta", "4a", 0, 0, 0.4887], ["O", "8b", 0, 0.1981, 0.7373], ["O", "8b", 0, 0.2017, 0.2631]], "relaxed_in": "r²SCAN+U (U = 1.4 eV on Ti)", "starting_structure": "a calculated one from the Materials Project"}, "values": {"electron_mass_mₑ": 1.4, "electron_masses_by_direction_mₑ": {"in the ab plane": 1.2, "along c": 2.0}, "electron_density_of_states_mass_mₑ": 3.1, "effective_density_of_conduction_states_at_300_K_per_cm3": 1.4e+20, "distance_to_the_next_conduction_band_of_its_spin_eV": 0.01, "hole_mass_mₑ": 4.8, "hole_masses_by_direction_mₑ": {"in the ab plane": 3.3, "along c": "over 50"}, "hole_density_of_states_mass_mₑ": 13, "effective_density_of_valence_states_at_300_K_per_cm3": 1.1e+21, "distance_to_the_next_valence_band_of_its_spin_eV": 0.04}, "ground_state": {"method": "r²SCAN+U", "program": "dft", "energy_above_hull_meV_per_atom": 0, "magnetic_order": "antiferromagnetic"}, "notes_on_the_results": {"notes": ["Holes: 3.26 mₑ in the ab plane and 95 along c, with a harmonic mean of 4.80. Their density-of-states mass, with all bands and valleys, is 12.7 mₑ. At the edge's own wavevector, the next band of its spin lies 0.14 eV lower. Among the states within 0.1 eV of the edge, that vertical distance falls to about 0.04 eV.", "The magnetic cell is twice as large as the crystal's primitive cell. That folds the bands, so the next band can be the same one, brought from another wavevector."], "on_the_method": {"known_error": "We have no test on magnets or on bands as narrow as its holes', whose masses depend strongly on the functional and the U, and whose real carriers often hop as small polarons."}}, "run_times": {"this_property": ["r²SCAN+U single point with band energies, 7 runs (24 atoms, 128 k-points, spin-polarised): from 44 s (bands at 72 k-points) to 4.7 min (bands at 263 k-points) on 16 vCPUs, summing to 19 min.", "BoltzTraP2, band interpolation and Boltzmann transport (24 atoms, 10 bands, 616 irreducible k-points): 57 s on 4 vCPUs (AMD EPYC).", "Together these used 5.0 vCPU-hours."]}}